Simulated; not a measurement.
{"material": "amorphous Si₅₄B₂₃Ca₁₈Al₅ oxide", "family": "silicate glasses and oxynitrides", "design": {"base": "Si", "second": "B", "second_percent": 23, "third": "Ca", "third_percent": 18, "fourth": "Al", "fourth_percent": 5, "nitrogen": 0}, "nominal_atomic_percent": {"Al": 1.87, "B": 8.58, "Ca": 6.72, "O": 62.69, "Si": 20.15}, "method": "One cell of this glass, which learned potentials quenched from the melt and DFT then relaxed. One cell's values scatter about the glass's. Springs kept the hot anions from pairing. So fast a quench leaves more disorder than a real glass has, and the composition may really crystallise or unmix. VASP then calculated the cells in r²SCAN+rVV10 at one k-point, without spin. A cell counts as relaxed if no force is over 0.15 eV/Å. A learned potential proposes how the ions follow a strain or a field, and directions in which it slides are pinned. That can leave one cell's modulus a fifth too high. The moduli are Voigt's averages, an upper bound. Neighbours are counted within 1.32 times the cation's usual distance to its three nearest anions, and their means are over the cations. The mean bond length averages each kind of bond's median. The formation energy is from the elements' crystals and molecules, whose runs had their own cutoff and k-meshes, with no correction. The electrons' responses are plain r²SCAN's. The spectrum is of independent electrons on a finer mesh, with the empty bands raised by HSE06's shift. Tauc's line is fitted where α is 30,000 to 200,000 per cm, and no gap is given where it ends well below the cells' lowest transitions. The index is at 633 nm, from ε∞ in a finite field, with that spectrum's dispersion.", "check_against_measurements": {"summary": "Against measurements on dense films and bulk glasses of oxides and oxynitrides, this method's mean error, and its root-mean-square error in a change, were: density 1% low and 5% (45 cases); Young's modulus 18% low and 21% (29 cases); index 1% high and 3% (34 cases); dielectric constant κ 3% low and 37% (76 cases); Tauc gap 13% low and 23% (31 cases, and 1 with no value). Over amorphous materials of all sorts, they were 1% high and 2% for 50 bond lengths, and 1% high and 13% for 53 coordination numbers. No formation energy or thermal conductivity was compared.", "properties": {"density": {"bar": "met", "least_change_taken_as_resolved": "12%"}, "Young's modulus": {"bar": "missed, with an error in a change of 21% (23% among films), against a bar of 11% and 64% for predicting no change", "least_change_taken_as_resolved": "26%"}, "refractive index": {"bar": "missed, with an error in a change of 4.1% among films, against a bar of 3.5% and 19% for predicting no change", "least_change_taken_as_resolved": "7%"}, "dielectric constant κ": {"bar": "missed, with an error in a change of 37% (45% among films), against a bar of 15% and 90% for predicting no change", "least_change_taken_as_resolved": "57%"}, "Tauc gap": {"bar": "missed, with an error in a change of 23%, against a bar of 9% and 39% for predicting no change", "least_change_taken_as_resolved": "26%"}, "mean bond length": {"bar": "missed, with an error in a change of 2.7% among films, against a bar of 2% and 22% for predicting no change", "least_change_taken_as_resolved": "4%"}, "mean coordination number": {"bar": "missed, with an error in a change of 13% (15% among films), against a bar of 10% and 69% for predicting no change", "least_change_taken_as_resolved": "17%"}}}, "atoms_in_the_cell": {"Al": 2, "B": 10, "Ca": 6, "O": 64, "Si": 20}, "density_g_per_cm3": 2.167, "mean_coordination": 3.974, "mean_bond_length_angstrom": 1.74, "formation_energy_ev_per_atom": -2.941, "failures": ["It gave no elastic constants. They came out unstable, which this method's noise can cause."], "structure_from_the_learned_potential": {"cubic_cell_side_angstrom": 11.493, "positions_angstrom": {"Al": [[2.105, 2.546, 10.892], [3.203, 6.811, 1.944]], "B": [[1.902, 8.384, 6.92], [6.708, 1.572, 0.044], [5.183, 8.92, 2.282], [3.409, 2.403, 4.943], [8.215, 0.418, 4.426], [4.004, 0.039, 5.215], [4.079, 7.255, 6.504], [9.765, 0.02, 8.151], [0.876, 7.967, 3.134], [10.001, 7.849, 1.016]], "Ca": [[7.047, 3.661, 2.573], [9.768, 5.783, 2.845], [4.174, 0.671, 1.955], [7.65, 10.346, 2.053], [0.794, 7.381, 11.395], [0.394, 10.784, 0.543]], "O": [[4.295, 1.384, 5.134], [8.348, 10.747, 5.194], [7.637, 0.725, 0.543], [6.448, 8.264, 2.46], [3.275, 10.904, 4.247], [2.091, 11.24, 1.97], [1.222, 4.769, 5.745], [1.307, 9.196, 3.516], [3.27, 1.794, 9.861], [9.121, 2.405, 2.05], [4.938, 4.399, 0.25], [0.474, 1.755, 6.219], [5.295, 0.755, 8.414], [1.084, 7.833, 5.985], [3.562, 6.113, 5.973], [8.719, 8.163, 1.55], [5.541, 3.147, 9.436], [2.728, 4.373, 7.814], [1.467, 9.59, 10.516], [9.188, 1.392, 4.626], [11.248, 2.58, 3.727], [7.563, 5.805, 2.086], [4.089, 8.169, 2.512], [9.631, 1.121, 7.327], [10.499, 6.235, 5.942], [3.686, 3.615, 5.477], [7.628, 8.654, 6.594], [1.41, 8.992, 8.014], [3.551, 5.15, 2.302], [6.691, 7.396, 0.009], [3.633, 8.514, 9.593], [0.706, 0.087, 4.234], [4.506, 10.837, 6.251], [10.329, 6.542, 0.818], [1.485, 7.149, 2.265], [9.729, 1.992, 11.008], [11.213, 7.473, 3.803], [4.975, 2.847, 2.401], [4.909, 6.321, 9.775], [2.21, 6.412, 9.396], [5.511, 1.111, 11.059], [7.086, 5.149, 10.232], [5.401, 7.351, 6.795], [7.059, 7.505, 8.866], [5.741, 9.676, 8.159], [10.088, 8.868, 5.768], [5.283, 10.216, 1.941], [7.023, 2.914, 0.095], [9.886, 11.443, 1.386], [7.3, 0.523, 3.483], [2.239, 2.19, 4.274], [10.894, 8.825, 0.83], [1.538, 4.054, 10.224], [10.353, 3.716, 6.605], [10.437, 0.108, 9.351], [0.288, 5.314, 8.139], [2.863, 2.828, 0.945], [3.266, 8.317, 6.767], [8.952, 4.007, 3.904], [3.1, 6.95, 0.197], [0.75, 1.39, 10.914], [9.231, 10.338, 7.753], [3.234, 10.754, 8.59], [11.239, 2.509, 8.735]], "Si": [[4.819, 1.699, 9.633], [11.078, 7.672, 5.434], [11.336, 5.01, 6.606], [0.75, 1.656, 4.613], [2.794, 4.726, 6.226], [7.316, 7.268, 1.519], [1.68, 4.938, 8.924], [4.677, 10.854, 7.859], [6.424, 8.321, 7.606], [10.927, 1.546, 10.005], [9.622, 2.593, 3.631], [9.201, 1.262, 0.882], [2.392, 9.524, 9.244], [8.813, 9.706, 6.311], [10.773, 2.267, 7.193], [4.019, 3.82, 1.529], [3.523, 7.025, 10.162], [6.094, 3.969, 10.709], [1.852, 10.714, 3.446], [6.473, 6.646, 10.09]]}}, "structure_relaxed_by_dft": {"cubic_cell_side_angstrom": 11.506, "positions_angstrom": {"Al": [[2.096, 2.563, 10.924], [3.21, 6.823, 1.931]], "B": [[1.869, 8.424, 6.928], [6.712, 1.578, 0.051], [5.184, 8.947, 2.298], [3.417, 2.396, 4.932], [8.222, 0.442, 4.409], [4.009, 0.031, 5.24], [4.051, 7.274, 6.533], [9.833, 11.491, 8.123], [0.885, 7.959, 3.139], [10.022, 7.877, 1.021]], "Ca": [[7.068, 3.663, 2.575], [9.79, 5.77, 2.81], [4.17, 0.688, 1.976], [7.654, 10.365, 2.057], [0.794, 7.389, 11.414], [0.419, 10.791, 0.561]], "O": [[4.309, 1.376, 5.127], [8.32, 10.791, 5.195], [7.643, 0.723, 0.538], [6.459, 8.283, 2.46], [3.272, 10.885, 4.291], [2.123, 11.213, 1.981], [1.201, 4.793, 5.772], [1.301, 9.184, 3.547], [3.263, 1.852, 9.868], [9.159, 2.405, 2.012], [4.967, 4.416, 0.289], [0.525, 1.787, 6.182], [5.296, 0.787, 8.442], [1.016, 7.884, 6.018], [3.547, 6.096, 6.067], [8.726, 8.189, 1.527], [5.557, 3.176, 9.472], [2.671, 4.323, 7.857], [1.5, 9.573, 10.567], [9.23, 1.39, 4.591], [11.29, 2.57, 3.675], [7.588, 5.819, 2.073], [4.091, 8.184, 2.499], [9.712, 1.086, 7.293], [10.488, 6.245, 5.973], [3.639, 3.597, 5.517], [7.597, 8.695, 6.596], [1.41, 9.031, 8.042], [3.541, 5.163, 2.311], [6.674, 7.414, 0.015], [3.639, 8.494, 9.57], [0.717, 0.078, 4.224], [4.494, 10.867, 6.302], [10.34, 6.566, 0.806], [1.496, 7.165, 2.247], [9.738, 1.962, 10.975], [11.24, 7.434, 3.8], [4.986, 2.859, 2.432], [4.915, 6.305, 9.788], [2.209, 6.403, 9.397], [5.506, 1.133, 11.082], [7.111, 5.171, 10.274], [5.372, 7.392, 6.831], [7.048, 7.525, 8.882], [5.752, 9.713, 8.205], [10.02, 8.858, 5.658], [5.298, 10.253, 1.987], [7.04, 2.918, 0.106], [9.904, 11.443, 1.362], [7.313, 0.563, 3.452], [2.271, 2.176, 4.214], [10.933, 8.844, 0.874], [1.493, 4.072, 10.286], [10.367, 3.703, 6.61], [10.486, 0.082, 9.335], [0.254, 5.315, 8.172], [2.885, 2.828, 0.953], [3.227, 8.343, 6.734], [8.995, 4.005, 3.877], [3.111, 6.945, 0.187], [0.759, 1.385, 10.934], [9.296, 10.315, 7.717], [3.249, 10.776, 8.654], [11.305, 2.473, 8.72]], "Si": [[4.815, 1.734, 9.657], [11.052, 7.672, 5.423], [11.323, 5.017, 6.633], [0.78, 1.655, 4.573], [2.767, 4.712, 6.277], [7.324, 7.286, 1.515], [1.641, 4.931, 8.962], [4.684, 10.889, 7.904], [6.411, 8.352, 7.627], [10.964, 1.522, 9.996], [9.662, 2.589, 3.593], [9.217, 1.252, 0.852], [2.405, 9.53, 9.275], [8.797, 9.723, 6.281], [10.83, 2.254, 7.173], [4.028, 3.83, 1.554], [3.525, 7.013, 10.162], [6.116, 3.992, 10.748], [1.867, 10.695, 3.462], [6.475, 6.657, 10.107]]}}, "run_times": ["melt and quench on the learned potential PET-MAD-S 1.6 (with VASP's single points, to correct its pressure), 6 runs (97 to 102 atoms): 6,339 to 12,872 s each on 4 vCPUs (AMD EPYC).", "r²SCAN+rVV10 relaxation in VASP, 6 runs (97 to 102 atoms): 319 to 1,397 s each on 16 vCPUs (AMD EPYC, Intel Xeon).", "r²SCAN response to a field in VASP, 4 runs (97 to 99 atoms): 1,101 to 1,791 s each on 16 vCPUs (AMD EPYC).", "r²SCAN+rVV10 force constants in VASP, 4 runs (97 to 99 atoms): 455 to 1,275 s each on 16 vCPUs (AMD EPYC, Intel Xeon).", "r²SCAN+rVV10 elastic constants in VASP, 5 runs (97 to 99 atoms): 723 to 1,128 s each on 16 vCPUs (AMD EPYC, Intel Xeon).", "HSE06 levels in VASP, 4 runs (97 to 99 atoms): 110 to 160 s each on 16 vCPUs (AMD EPYC, Intel Xeon).", "r²SCAN optical spectrum in VASP, 4 runs (97 to 99 atoms): 614 to 659 s each on 16 vCPUs (AMD EPYC).", "r²SCAN+rVV10 elastic constants in VASP, with no result: 894 s on 16 vCPUs (AMD EPYC)."]}